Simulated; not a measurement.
{"formula": "C7H8N2", "space_group": "I-4", "property": "orbital make-up of the electronic states", "method": {"name": "r²SCAN+rVV10, with Löwdin's projections of the states", "program": "our DFT code", "known_error": "In our tests on 61 crystals, our DFT code and VASP agreed within 0.05 eV on a centre and 1 point on a share nine times in ten, but another choice of orbitals often changes a share by 10 to 60% of itself, and typically moves a centre by 0.1 eV, or by 0.3 for an early metal's d and 0.7 for a metal's p."}, "notes": ["Our DFT code projects the states on free atoms' orbitals, made orthogonal by Löwdin's method, and our own script averages over energy, so counts and shares are approximate.", "A shell's centre is the mean energy of the middle 80% of its filled states, over all its element's atoms, and its marks are the means around their 10% and 90% points. Its count includes its share of the bonds, so a formally empty shell has one too.", "What a shell has below the lowest energy that is counted, as in the 2s bands of N, O and F, is left out, so its count can be short.", "Energies are from the valence-band top, and states are counted down to −12 eV. A shell may have gaps between its marks, so its centre is a mean and needn't be a level. Weight in a distant band can pull a mark far out, and the centre too.", "The shares of the highest filled and the lowest empty state are means over any states that are degenerate with them. Those within 0.3 eV can differ, since a flatter band nearby can outweigh that state.", "The rest of the states lies in shells that aren't named, such as most elements' outer s, or in no orbital, as between the atoms.", "The remaining notes are on the crystal's structure and ground state.", "In a crystal of molecules, the gap in r²SCAN+rVV10 was typically 35 to 45% narrower than by G₀W₀ in our tests."], "values": {"filled_shells": {"C 2p": {"electrons_per_atom": 2.8, "centre_eV": -4.37, "lower_mark_eV": -9.2, "upper_mark_eV": -0.7}, "H 1s": {"electrons_per_atom": 0.6, "centre_eV": -5.84, "lower_mark_eV": -9.6, "upper_mark_eV": -2.7}, "N 2p": {"electrons_per_atom": 4.1, "centre_eV": -3.73, "lower_mark_eV": -8.5, "upper_mark_eV": -0.1}}, "shares_within_0.3_eV_of_the_valence_band_top_percent": {"N 2p": 82, "C 2p": 16, "the rest": 2}, "shares_within_0.3_eV_of_the_conduction_band_bottom_percent": {"C 2p": 76, "N 2p": 17, "H 1s": 1, "the rest": 6}, "shares_of_the_highest_filled_state_percent": {"N 2p": 85, "C 2p": 13, "the rest": 2}, "shares_of_the_lowest_empty_state_percent": {"C 2p": 75, "N 2p": 17, "H 1s": 1, "the rest": 7}}, "structure": {"cell": {"a": 15.231, "c": 5.197}, "sites": [["C", "8g", 0.0868, 0.2102, 0.1549], ["C", "8g", 0.0817, 0.8567, 0.6305], ["C", "8g", 0.0975, 0.1198, 0.1665], ["C", "8g", 0.1151, 0.3608, 0.3213], ["C", "8g", 0.1221, 0.264, 0.3464], ["C", "8g", 0.1348, 0.8221, 0.4378], ["C", "8g", 0.1674, 0.2254, 0.5513], ["H", "8g", 0.0111, 0.848, 0.6212], ["H", "8g", 0.0241, 0.6247, 0.9813], ["H", "8g", 0.0396, 0.596, 0.3949], ["H", "8g", 0.0518, 0.24, -0.004], ["H", "8g", 0.0711, 0.0791, 0.0139], ["H", "8g", 0.1166, 0.6269, 0.7837], ["H", "8g", 0.1057, 0.7865, 0.2789], ["H", "8g", 0.1966, 0.266, 0.6999], ["N", "8g", 0.0909, 0.6283, 0.965], ["N", "8g", 0.0986, 0.3935, 0.0944]], "relaxed_in": "r²SCAN+rVV10", "starting_structure": "a measured one from the Crystallography Open Database"}, "ground_state": {"method": "r²SCAN+rVV10", "program": "our DFT code", "energy_above_hull_meV_per_atom": 145, "magnetic_order": "none"}, "notes_on_the_results": {"notes": ["The remaining notes are on the crystal's structure and ground state.", "Its volume ends 8% smaller than in the measured structure from which it began. The calculation leaves out thermal and zero-point expansion."]}, "run_times": {"this_property": ["Our DFT code, r²SCAN+rVV10 single point with density of states (68 atoms, 5×5×5 k-mesh, 11×11×11 k-mesh for the density of states): 14 min on 16 vCPUs (Intel Xeon)."]}}